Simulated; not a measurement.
{"formula": "La3Ni2Al3", "space_group": "Cmcm", "property": "Bader charges", "method": {"name": "r²SCAN, with Bader's analysis of the density", "program": "our DFT code", "known_error": "In our tests on over 100 crystals, our DFT code's and VASP's mean charges of an element differed by 0.01 e in the median, and by about 0.3 e at most, in perchlorates, where our DFT code's match a calculation with all the electrons."}, "notes": ["Sites are numbered by element in the order of the structure's list, and are given only where an element's atoms differ by 0.05 e or more.", "A Bader charge is not an oxidation state: in a salt it's usually smaller, and in an alloy it also counts how the atoms share the space.", "Our own script averages the atoms' charges, and gives any maximum of the density on a bond between two like atoms of a non-metal or metalloid to those atoms.", "Electrons between the atoms, as in an electride, count as an atom's unless the density has a maximum there."], "structure": {"cell": {"a": 4.235, "b": 11.049, "c": 15.468}, "sites": [["La", "4c", 0, 0.1585, 0.25], ["La", "8f", 0, 0.4525, 0.1056], ["Ni", "8f", 0, 0.2671, 0.6132], ["Al", "4c", 0, 0.8602, 0.25], ["Al", "8f", 0, 0.1812, 0.0331]], "relaxed_in": "r²SCAN", "starting_structure": "a calculated one from the Alexandria database"}, "values": {"mean_charges_e": {"La": 1.18, "Ni": -2.05, "Al": 0.19}, "charges_of_unlike_sites_e": {"Al1": -0.39, "Al2": 0.48}, "mean_basin_volumes_Å3": {"La": 24.8, "Ni": 24.6, "Al": 19.0}}, "ground_state": {"method": "r²SCAN", "program": "our DFT code", "energy_above_hull_meV_per_atom": 72, "magnetic_order": "none"}, "run_times": {"this_property": ["Our DFT code, r²SCAN single point with Bader charges (16 atoms, 288 k-points): 24 s on 16 vCPUs (AMD EPYC)."]}}